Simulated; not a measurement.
{"formula": "AgAu5Zn2", "space_group": "Immm", "property": "optical response and colour of a metal", "method": {"name": "r²SCAN", "program": "dft", "known_error": "In our tests on 21 metals, its reflectance near 633 nm missed the measured one by 4 percentage points in the median, but by 19 to 28 in copper, TiN and AuAl₂, and in an earlier test by 38 in VN."}, "notes": ["The spectrum is that of independent particles, without local fields or spin–orbit coupling. The free electrons' damping isn't calculated, but taken as 0.1 eV. The transitions between bands are smeared by 0.1 eV, and their lifetimes, which would smooth peaks and dips, are left out.", "A reflectance is a flat surface's at normal incidence, and the colour is that of its mirror reflection in daylight. They and ε are means over polarisations. The film is free-standing and has that mean ε, and the sunlight is AM1.5G. The sphere is far smaller than the wavelength, and a value for a range is a mean over photon energy.", "r²SCAN puts the filled d bands of Au too high, so any transitions from them begin too low, in a true metal by some tenths of an eV.", "The lowest plasmon is taken as the first energy at which ε₁ rises through zero with an ε₂ under 2, or under 5 if that zero is sharp."], "caution": "The crystal's structure or ground state is in some doubt; see the notes after the results.", "structure": {"cell": {"a": 2.977, "b": 8.424, "c": 10.778}, "sites": [["Ag", "2a", 0, 0, 0], ["Au", "2d", 0.5, 0, 0.5], ["Au", "8l", 0, 0.2411, 0.3681], ["Zn", "4j", 0.5, 0, 0.2541]], "relaxed_in": "r²SCAN", "starting_structure": "a calculated one from the Alexandria database"}, "values": {"unscreened_plasma_energy_of_free_electrons_eV": 7.46, "least_unscreened_plasma_energy_over_polarisations_eV": 7.24, "polarisation_of_plasmon_and_onset": "none, as they are those of the mean ε", "lowest_plasmon_eV": null, "interband_onset_eV": null, "reflectance_percent": {"450 nm": 59, "550 nm": 74, "633 nm": 78, "650 nm": 77}, "permittivity_at_633_nm": {"ε1": -16, "ε2": 11}, "interband_ε2": {"0.5 eV": 75, "0.75 eV": 50, "1 eV": 20, "1.25 eV": 12, "1.5 eV": 9.7, "2 eV": 9.9, "3 eV": 6.6, "5 eV": 4.5}, "plasmonic_quality_−ε1/ε2_at_633_nm": 1.4, "colour_CIELAB": {"L*": 89, "a*": -2, "b*": 12, "C*": 12}, "sunlight_absorbed_by_an_opaque_piece_percent": 21, "daylight_through_a_10_nm_film_percent": 36, "width_of_hyperbolic_range_eV": 0.0, "absorption_of_a_small_sphere_in_water_um2_per_um3": {"400 to 700 nm": 26, "700 to 1350 nm": 2.5}, "mean_interband_ε2_from_800_to_2500_nm": 30}, "ground_state": {"method": "r²SCAN", "program": "dft", "energy_above_hull_meV_per_atom": 50, "magnetic_order": "none"}, "notes_on_the_results": {"notes": ["The free electrons' plasma energy is 7.46 eV (7.2 along a, 7.8 along b and 7.4 along c). The mean ε₁ first rises through zero at 5.86 eV, but with an ε₂ of 4.1 that is too damped to count as a plasmon. With such a loss a zero counts only if its width is under a fifth of its energy, and this one's width is more than that energy. The mean ε has no plasmon up to 23 eV.", "The mean ε₂ of the transitions between bands is already over 1 at 0.3 eV, the lowest energy that is looked at, so no onset is given.", "At 633 nm, by axis, ε is −14 + 16i along a, −18 + 8.5i along b and −16 + 8.8i along c. Depending on the polarisation, it reflects 70% along a, 83% along b and 80% along c, a contrast of 13 points.", "The absorption of a small sphere of it in water has no strong, clear peak between 0.5 and 5 eV, but rises to 81 μm² per μm³ by 5 eV. The sphere's plasmon needs ε₁ near −3.5 and a small ε₂.", "From 5.33 eV to 6.04 eV, ε₁ is negative for one polarisation and positive for another. But to count as hyperbolic it has to be larger in size than ε₂ in both, and no such range is 0.05 eV wide. Within that stretch it comes nearest at 5.77 eV, where ε is −0.31 + 4.2i along a, 0.32 + 4.2i along b and −0.20 + 4.1i along c.", "The remaining notes are on the crystal's structure and ground state.", "Another structure of this formula, one from Alexandria in space group Pbam, lies 19 meV per atom below the crystal."]}, "run_times": {"this_property": ["r²SCAN single point with independent-particle optics (8 atoms, 432 k-points, 216-point k-mesh for the optics, 113 bands, k·p interpolation between the k-points): 2.2 min on 4 vCPUs (Intel Xeon)."]}}